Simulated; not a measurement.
{"formula": "V2P", "space_group": "P-62m", "property": "relaxed structure and formation energy", "method": {"name": "r²SCAN", "program": "dft", "known_error": "On compounds other than oxides and halides in our tests, it missed measured formation enthalpies by 0.06 eV per atom and volumes by 1.6% on average. Its competing phases and elements may have used any of our builds. Put on one zero, their energies agreed within 0.13 meV per atom in nine of ten, but about one magnetic run in fifty ended in another state."}, "notes": ["A learned potential took the relaxation's first steps, and DFT finished it. No distortion of lower symmetry was looked for, except any that an order of spins or orbitals brings, so the crystal may be unstable against one.", "The hull is built from a list of measured and predicted phases of these elements, in the same method. Most of those were relaxed by a learned potential and then loosely by DFT, which in a few left the potential's cell as it was.", "In our tests the cohesive energies of 22 transition metals missed by 0.4 eV per atom on average, and a compound carries its elements' errors in proportion.", "The states at the Fermi level are averaged over about 0.1 eV.", "A label such as V1 counts that element's sites, in the structure's order.", "The formation energy is relative to bcc V and black P (measured enthalpies usually start from red P or else from white P, which lies higher)."], "structure": {"cell": {"a": 6.382, "c": 3.18}, "sites": [["V", "3f", 0.4037, 0, 0], ["V", "3g", 0.7411, 0, 0.5], ["P", "1a", 0, 0, 0], ["P", "2d", "1/3", "2/3", 0.5]], "relaxed_in": "r²SCAN", "before_relaxation": {"source": "a calculated one from the Alexandria database", "space_group": "P-62m", "cell": {"a": 6.428, "c": 3.181}, "sites": [["V", "3f", 0.4022, 0, 0], ["V", "3g", 0.741, 0, 0.5], ["P", "1a", 0, 0, 0], ["P", "2d", "1/3", "2/3", 0.5]]}}, "values": {"formation_energy_eV_per_atom": -0.847, "energy_above_hull_meV_per_atom": 25, "cohesive_energy_eV_per_atom": 5.09, "band_gap_eV": 0.0, "states_at_fermi_level_per_eV_per_atom": 0.35, "unenhanced_sommerfeld_coefficient_mJ_per_K2_per_mol_of_atoms": 0.82, "density_g_per_cm3": 5.9, "volume_Å3_per_atom": 12.46, "magnetic_order": "none", "dimensions_of_bonding": 3, "is_polar": false, "nearest_neighbours_Å": {"V–P": 2.29}, "neighbours": {"V1": "5 P (4 at 2.51 and 1 at 2.58 Å) and 8 V (2 at 2.68, 4 at 2.76 and 2 at 3.18 Å)", "V2": "4 P (2 at 2.29 and 2 at 2.40 Å) and 10 V at 2.68 to 3.18 Å", "P1": "9 V (6 at 2.29 and 3 at 2.58 Å) [PV₉ tricapped trigonal prism]", "P2": "9 V (3 at 2.40 and 6 at 2.51 Å)"}, "lowest_mixture_of_other_formulas": [{"formula": "V12P7", "space_group": "P-6", "share_of_atoms": 0.704, "formation_energy_eV_per_atom": -0.916, "structure_is_from": "the Materials Project"}, {"formula": "V3P", "space_group": "P4_2/n", "share_of_atoms": 0.296, "formation_energy_eV_per_atom": -0.735, "structure_is_from": "the Materials Project"}], "energy_above_that_mixture_meV_per_atom": 16}, "notes_on_the_results": {"notes": ["Through its 5 P, V1 shares edges with 12 V, and corners with 16 V (V–P–V 120 to 141°). Through its 4 P, V2 shares edges with 8 V, and corners with 16 V (V–P–V 88 to 141°).", "The crystal lies 25 meV per atom above another structure of this formula, one from the Materials Project in space group Pnma. That structure has a formation energy of −0.871 eV per atom and 12.5 Å³ per atom, and is listed with 12 atoms in its primitive cell. On its own mesh of k-points, that structure's gap is zero in r²SCAN. The Materials Project or the COD lists a sample in that space group.", "The relaxed crystal is itself among the listed phases, one built by analogy with a form of Mn₂P.", "Weak moments appear on a coarse mesh of k-points, but not on the finest."]}, "run_times": {"relaxation_and_ground_state": ["The learned potential PET-OMat, first guess at the structure, which DFT may not use (9 atoms): 9 s on 4 vCPUs (Intel Xeon).", "r²SCAN single point, 13 runs: from 8 s (9 atoms, 396 k-points, light settings) to 2.2 min (9 atoms, 1,024 k-points, spin-polarised) on 4 vCPUs, summing to 9.3 min.", "r²SCAN single point, 5 runs (18 atoms, spin-polarised, light settings): from 8 s to 28 s (both of those: 6×6×6 k-mesh) on 16 vCPUs, summing to 85 s.", "r²SCAN relaxation, 2 runs (9 atoms, 432 k-points, spin-polarised, 5 steps): 14 to 18 s each on 16 vCPUs (AMD EPYC).", "r²SCAN single point with band energies (9 atoms, 432 k-points, bands at 200 k-points): 12 s on 16 vCPUs (Intel Xeon).", "Together these used 72 vCPU-minutes."]}}